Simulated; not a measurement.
{"fragment": "N(CH3)2", "formula": "C2H6N", "covered_by": "Si*, 18 in the cell, or 14.5 a nm²", "face": "tetragonal MoSi₂(112)", "about": "Part of a network of reactions for the thermal atomic layer deposition of MoSi2 on itself. The slab was cut from the crystal at rev-vdW-DF2's lattice (a = 3.215, c = 7.867 Å), and is 8.3 Å thick, with its lowest 57% of atoms held and Si outermost. In rev-vdW-DF2 it had the lowest surface energy of 19 endings of 9 low-index faces that aren't polar, each in its smallest cell, at chemical potentials midway between those of the film's equilibria with its two neighbouring solids. In rev-vdW-DF2's tests of this slab with Cl, CO and an adatom, a finer k-mesh than the energies' moved an energy of adsorption by up to 0.02 eV (1.8%), a wider cell (where the site was the same) by 0.03 eV (2.3%), and more held layers by 0.09 eV (7.4%), where the percentages are of those energies' mean size. Its outer atoms shift off their symmetric places, in patterns that lie within 0.02 eV a cell of one another. The film is taken to be this form of the crystal, though it may grow in another, or be amorphous.", "method": "Plane-wave PAW DFT in our DFT code. rev-vdW-DF2 made the structures and vibrations, from starts that learned potentials proposed, and r²SCAN+rVV10, optB88-vdW and RPBE are single points on those structures. optB88-vdW is close kin to rev-vdW-DF2, so their agreement shows little. RPBE has no dispersion, so it binds large fragments too weakly, to the slab and to each other. A star marks what is adsorbed. Energies are electronic, with no zero-point energy unless they say so. PET-MAD ran with D3 dispersion. The slab is Mo24Si60, with its lowest 48 atoms held, in a cell of 1.24 nm² by 27.5 Å, with a dipole correction. Its k-mesh is 2×2 shifted for structures and 3×3 for energies, which are extrapolated from a Gaussian smearing of 0.2 eV. Each energy had a search for lower electronic states. rev-vdW-DF2's also tested for a magnet, and the other methods have spin only where it found one. In a bond or a structure the slab's atoms are marked (s) and the layer's (l), and z is from the slab's highest atom under the layer alone. Atoms count as bonded within 1.22 times the sum of their covalent radii plus 0.1 Å, and hollows of different stacking aren't told apart. Wavenumbers are with the slab held still, so by the reduced mass the stretch of a bond to one of its atoms is too low, by up to about half where that atom is much the lighter. The layer is held still too, so the stretch of a heavy atom's bond to one of its light atoms can be several times too low. The layer serves as the surface. Its atoms stay near their places in the lowest arrangement found in which all touch the slab, and none of the slab's moves by over about 1.8 Å. Each energy is taken against that layer alone. Whatever the equation names is added to the whole layer. Whether such a layer would form, or last at a process's temperature, isn't tested here.", "the_layer_alone_in_rev-vdW-DF2": {"copies_by_their_bonds": {"Si to 1 Si": 10, "Si to 1 Mo and 3 Si": 5, "Si to 1 Mo and 2 Si": 1, "Si to 2 Mo and 4 Si": 1, "Si to 1 Mo and 4 Si": 1}, "contacts_of_bonding_length_between_copies": {"Si–Si": 28}, "it_rebuilds_the_face": "It moves atoms of the slab by up to about 1.4 Å."}, "known_errors": ["Against 9 binding energies of H, O and small molecules on Ru, Rh and Ir, derived from measurements, the mean absolute error was 0.33 eV (29% of the mean size) in rev-vdW-DF2, 0.49 (43%) in r²SCAN+rVV10, 0.33 (29%) in optB88-vdW and 0.29 (25%) in RPBE. In rev-vdW-DF2, all of them were too strong. RPBE's error is mostly that of NH₃ and two alkanes, which it binds too weakly or not at all. In rev-vdW-DF2, 7 differences between them of over 0.2 eV (0.61 on average) were 25% off, and 100% had the right sign. So rev-vdW-DF2 missed our pass mark (0.2 eV and 25%, with differences under 50% off and 85% right in sign). Trends between faces are barely tested. No measured case had a halogen, a precursor or a large ligand, or was on Mo or a compound.", "That check is of clean faces. Among spectators only two values were checked, water's binding among O on Ru and CO's barrier to burning among O on Rh (with 0.44 of a layer, against the measured 0.5), and the mean absolute error was 0.18 eV (20% of the mean size) in rev-vdW-DF2, 0.33 (37%) in r²SCAN+rVV10, 0.18 (21%) in optB88-vdW and 0.27 (30%) in RPBE. These are too few for a pass.", "A lower arrangement may exist. A fragment that is no step's reactant has seldom had such a start.", "Of 161 random states and tops on covered faces, a search twice as long from another seed found one lower by over 0.1 eV for 29 (18%), by 1.12 eV at most, and only a higher one for 25. It found one for 1 of the 2 that had none.", "In 14 random cases with no spin in the narrower cells, VASP's r²SCAN+rVV10 gave the saddles' heights over their two ends within 0.008 eV of this program's on average (1.0% of their mean size), and 0.04 eV at worst."], "search": "The learned potential PET-MAD relaxed 112 starts, and then 64 changes to the lowest. Another learned potential relaxed the lowest again, with more starts. DFT relaxed 5 of the proposed structures.", "reaction": "2 CH4(g) + NH3(g) → N(CH3)2* + 2.5 H2(g)", "its_energy_eV": {"covered": {"rev-vdW-DF2": 0.65, "r²SCAN+rVV10": 0.79, "optB88-vdW": 0.49, "RPBE": 1.4, "range": "0.91 eV, 109% of their mean size (0.30 eV without RPBE)", "signs": "agree"}, "clean": {"rev-vdW-DF2": 0.63, "r²SCAN+rVV10": 0.79, "optB88-vdW": 0.54, "RPBE": 1.52}}, "rise_from_the_clean_face_eV": {"rev-vdW-DF2": 0.01, "r²SCAN+rVV10": 0.01, "optB88-vdW": -0.05, "RPBE": -0.12, "range": "0.13 eV, of values near zero (0.06 eV without RPBE)", "signs": "too near zero to tell"}, "in_rev-vdW-DF2": {"bonded": "N to 1 Si", "bonded_on_the_clean_face": "N to 1 Si", "bonds_to_the_slab_Å": {"N5–Si(l)": [1.73]}, "own_bonds_Å": {"C1–H2": 1.1, "C1–H3": 1.11, "C1–H4": 1.1, "C1–N5": 1.46, "N5–C6": 1.45, "C6–H7": 1.11, "C6–H8": 1.1, "C6–H9": 1.1}, "bader_charge_e": -0.71, "bader_charges_e": {"C1": 0.35, "H2": 0.01, "H3": -0.0, "H4": 0.01, "N5": -1.44, "C6": 0.35, "H7": -0.0, "H8": 0.01, "H9": 0.01}, "work_function_eV": {"the_layer_alone": 4.72, "with_it": 4.25}, "structure_Å": "C1 0.00 0.00 5.62; H2 0.30 -0.60 6.49; H3 -0.50 0.92 5.99; H4 -0.74 -0.58 5.04; N5 1.16 0.31 4.80; C6 2.19 1.06 5.51; H7 1.83 2.05 5.83; H8 3.07 1.20 4.87; H9 2.51 0.50 6.41; Si(l) 1.07 0.33 3.08"}, "doubts": ["Some of these results are doubtful; see the notes after them."], "notes_on_the_results": {"doubts": ["The layer itself may not last. In rev-vdW-DF2 a structure of it in which a copy rose out of contact with the slab lay 0.20 eV lower, and was set aside."]}, "run_times": ["a search for a fragment's layers with the learned potential PET-MAD (113 atoms): 2,237 s on 16 vCPUs (AMD EPYC).", "anneals by molecular dynamics, and relaxations with a learned potential, and not DFT (102 atoms): 100 s on one shared H100.", "relaxations with a learned potential, and not DFT, 2 runs (102 to 111 atoms): 2 to 25 s each on one shared H100.", "rev-vdW-DF2 relaxation of a slab in our DFT code, 10 runs (102 to 111 atoms): 55 to 420 s each on 16 vCPUs (AMD EPYC, Intel Xeon).", "rev-vdW-DF2 single point on a slab in our DFT code, with a search for lower electronic states, 4 runs (102 to 111 atoms): 35 to 634 s each on 16 vCPUs (AMD EPYC, Intel Xeon).", "a search for a fragment's poses with the learned potential PET-MAD (111 atoms): 967 s on 16 vCPUs (AMD EPYC).", "r²SCAN+rVV10 single point on a slab in our DFT code, with a search for lower electronic states, 2 runs (102 to 111 atoms): 107 to 213 s each on 16 vCPUs (AMD EPYC, Intel Xeon).", "optB88-vdW single point on a slab in our DFT code, with a search for lower electronic states, 2 runs (102 to 111 atoms): 60 to 81 s each on 16 vCPUs (Intel Xeon).", "RPBE single point on a slab in our DFT code, with a search for lower electronic states, 2 runs (102 to 111 atoms): 90 to 129 s each on 16 vCPUs (Intel Xeon).", "rev-vdW-DF2 force constants of an adsorbate by finite differences in our DFT code, 2 runs (111 atoms): 637 to 727 s each on 16 vCPUs (AMD EPYC, Intel Xeon)."]}